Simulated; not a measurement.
{"formula": "Mg2Ge3O8", "space_group": "C2/m", "property": "Seebeck coefficient against doping and temperature", "of": {"carriers": "electrons"}, "method": {"name": "Boltzmann equation at a constant relaxation time, on HSE06's bands with spin–orbit coupling, as our own script fitted them to its levels and r²SCAN's", "program": "The DFT code and BoltzTraP2 26.3.1"}, "notes": ["BoltzTraP2 interpolated the bands from 406 k-points that symmetry leaves distinct, and misses further points near the edges by about 1 meV.", "Each mass is that of one parabolic band with as many electrons and the same conductivity or Seebeck coefficient.", "The values without an axis are for grains of all orientations side by side. In so low a symmetry the axes are the conductivity's principal ones, which are found anew at each doping and temperature.", "While one sign of carrier conducts, the coefficient depends on how the relaxation time changes with energy, and not on its length. The second set of values has scattering in proportion to the density of states, which in doped crystals missed measurements by more, nearly always falling short, and sometimes had the wrong sign.", "The highest power factor is sought among the dopings of 10¹⁷ to 10²¹ per cm³ that give the coefficient the carriers' own sign, and leave the Fermi level within 0.5 eV of the gap.", "Doping only moves the Fermi level in the static crystal's bands, which is crude at 10²¹ per cm³. Phonon drag and polarons are left out, and whether the crystal can be so doped or so heated isn't calculated.", "The remaining notes are on the crystal's structure and ground state.", "The gap in r²SCAN is typically 20 to 30% too narrow, by our tests."], "caution": "Some of these results are doubtful; see the notes after them.", "values": {"net_doping_per_cm3": [1e+18, 1e+19, 1e+20, 1e+21], "seebeck_coefficient_microvolt_per_K": {"300 K": [-358, -172, -49, null], "600 K": [-448, -254, -94, null], "900 K": [-502, -306, -130, null]}, "seebeck_coefficient_with_scattering_by_density_of_states_microvolt_per_K": {"300 K": [-308, -132, -30, null], "600 K": [-399, -209, -61, null], "900 K": [-451, -257, -90, null]}, "seebeck_coefficient_by_axis_microvolt_per_K": {"best conducting": {"300 K": [-358, -173, -50, null], "600 K": [-449, -255, -94, null], "900 K": [-502, -307, -131, null]}, "second": {"300 K": [-358, -172, -49, null], "600 K": [-448, -254, -94, null], "900 K": [-502, -306, -131, null]}, "third": {"300 K": [-357, -172, -49, null], "600 K": [-447, -254, -93, null], "900 K": [-500, -304, -129, null]}}, "conductivity_over_relaxation_time_1e18_per_ohm_m_s": {"300 K": [0.08, 0.8, 7.5, null], "600 K": [0.078, 0.78, 7.4, null], "900 K": [0.076, 0.76, 7.3, null]}, "conductivity_over_relaxation_time_by_axis_1e18_per_ohm_m_s": {"best conducting": {"300 K": [0.09, 0.89, 8.5, null], "600 K": [0.088, 0.87, 8.4, null], "900 K": [0.086, 0.85, 8.3, null]}, "second": {"300 K": [0.085, 0.84, 8.0, null], "600 K": [0.083, 0.82, 7.9, null], "900 K": [0.08, 0.8, 7.7, null]}, "third": {"300 K": [0.066, 0.66, 6.1, null], "600 K": [0.064, 0.64, 6.0, null], "900 K": [0.062, 0.62, 5.9, null]}}, "fermi_level_above_the_conduction_band_bottom_eV": {"300 K": [-0.04, 0.03, 0.21, null], "600 K": [-0.14, -0.01, 0.21, null], "900 K": [-0.26, -0.07, 0.19, null]}, "conductivity_mass_in_electron_masses": {"300 K": [0.35, 0.35, 0.37, null], "600 K": [0.36, 0.36, 0.38, null], "900 K": [0.37, 0.37, 0.39, null]}, "seebeck_mass_in_electron_masses": {"300 K": [0.35, 0.35, 0.36, null], "600 K": [0.35, 0.35, 0.36, null], "900 K": [0.35, 0.36, 0.36, null]}, "highest_power_factor_over_relaxation_time_1e10_W_per_m_K2_s": {"300 K": 2.5, "600 K": 6.9, "900 K": 12}, "doping_at_that_power_factor_per_cm3": {"300 K": 2e+19, "600 K": 5e+19, "900 K": 9e+19}, "seebeck_coefficient_at_that_power_factor_microvolt_per_K": {"300 K": -130, "600 K": -132, "900 K": -135}, "gap_of_these_bands_eV": 5.32}, "structure": {"cell": {"a": 9.912, "b": 5.691, "c": 4.882, "beta": 102.67}, "sites": [["Mg", "4i", 0.2874, 0, 0.8953], ["Ge", "2a", 0, 0, 0], ["Ge", "4h", 0, 0.2603, 0.5], ["O", "4i", 0.0999, 0, 0.3728], ["O", "4i", 0.3946, 0, 0.5992], ["O", "8j", 0.1135, 0.2262, 0.8697]], "relaxed_in": "r²SCAN", "starting_structure": "a calculated one from the Alexandria database"}, "ground_state": {"method": "r²SCAN", "program": "dft", "energy_above_hull_meV_per_atom": 37, "magnetic_order": "none"}, "notes_on_the_results": {"notes": ["The bands are r²SCAN's, corrected by a fit to HSE06's own levels at 43 k-points. Near the edges the fit misses a point that is left out of it by about 6 meV, on average.", "The bands have a gap of 5.32 eV, against a gap of 4.17 eV in r²SCAN with spin–orbit coupling.", "Within 0.3 eV of their bottom, the conduction bands have minima at Γ (one valley).", "A null Seebeck coefficient at one doping is where the Fermi level would lie over 0.5 eV beyond the gap, which wasn't calculated."], "on_the_method": {"known_error": "In our only tests with gaps over 1 eV in r²SCAN, on three oxides and TiCoSb, whose gaps reach 2.2 eV, it fell short of all 14 measured coefficients, typically by a third."}}, "run_times": {"this_property": ["r²SCAN+SOC single point with band energies, 7 runs (13 atoms, 64 k-points): from 12 s (bands at 12 k-points) to 20 s (bands at 100 k-points) on 16 vCPUs (AMD EPYC), summing to 1.9 min.", "Gaussian-process model of a hybrid's correction to the bands, 3 runs: 2 to 3 s each on 4 vCPUs (Intel Xeon), summing to 8 s.", "HSE06+SOC single point with band energies, 2 runs (13 atoms, 30 k-points, light settings): 74 s (bands at 18 k-points) and 77 s (bands at 13 k-points) on 16 vCPUs (AMD EPYC).", "BoltzTraP2, band interpolation and Boltzmann transport (13 atoms, 10 bands, 406 irreducible k-points): 8 s on 4 vCPUs (Intel Xeon).", "BoltzTraP2, band interpolation and search for valleys (13 atoms, 10 bands, 406 irreducible k-points): 4 s on 4 vCPUs (Intel Xeon).", "Together these used 71 vCPU-minutes."]}}